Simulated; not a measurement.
{"formula": "SrLaMnTaO6", "space_group": "Pc", "property": "surface energy and band edges", "of": {"face": "(0 0 1)", "terminations": ["O, with SrLaO at 0.14 Å beneath it as cut", "O, with O at 0.09 Å and MnTa at 0.39 Å beneath it as cut"]}, "method": {"name": "r²SCAN+U (U = 1.7 eV on Mn) on a slab", "program": "dft"}, "notes": ["The cut breaks 9.1 La–O (2.44 to 2.91 Å), 9.1 Sr–O (2.52 to 2.86 Å), 3.0 Mn–O (2.17 Å) and 3.0 Ta–O (1.97 Å) bonds per nm², for the two new faces together.", "The slab's two sides differ, so its energy and stress are their means, and any pair of numbers is in the order of the terminations.", "With a U, the d or f electrons at a face may have several states, and no other was sought.", "The slab is bare and stoichiometric. A learned potential (PET-OMat) chose its cut.", "The values leave out spin–orbit coupling.", "The remaining notes are on the crystal's structure and ground state.", "In our tests on oxides of divalent Mn or Ni, the gap in r²SCAN with a U was mostly too narrow, by up to 1.8 eV.", "r²SCAN+U can choose the wrong magnetic order, or give one to a crystal that really has none."], "caution": "Some of these results are doubtful; see the notes after them.", "structure": {"cell": {"a": 5.681, "b": 5.791, "c": 9.863, "beta": 125.13}, "sites": [["Sr", "2a", 0, 0.2137, 0], ["La", "2a", 0.4795, 0.2973, 0.4973], ["Mn", "2a", 0.2414, 0.2455, 0.7498], ["Ta", "2a", 0.7424, 0.2467, 0.2502], ["O", "2a", 0.0751, 0.0564, 0.2978], ["O", "2a", 0.4303, 0.4508, 0.2131], ["O", "2a", 0.5089, 0.038, 0.7021], ["O", "2a", 0.5799, 0.2793, 0.0124], ["O", "2a", 0.8865, 0.2251, 0.4894], ["O", "2a", 0.9933, 0.48, 0.7975]], "relaxed_in": "r²SCAN+U (U = 1.7 eV on Mn)", "starting_structure": "a calculated one from the Materials Project", "slab": {"atoms": 120, "thickness_A": 24.2, "surface_cell": {"a": 5.68, "b": 11.58, "gamma": 90.0}}}, "values": {"mean_surface_energy_J_per_m2": null, "ionisation_energy_eV": null, "electron_affinity_eV": null}, "ground_state": {"method": "r²SCAN+U", "program": "dft", "energy_above_hull_meV_per_atom": 0, "magnetic_order": "antiferromagnetic"}, "notes_on_the_results": {"notes": ["As cut, the slab has an electric field inside, from a polar cut or from charge that passes between its sides, and it wasn't relaxed. Another termination of this face needn't have one. Such a field tilts a slab's levels, and makes its energy depend on its thickness. So its figures are unreliable, and none is given as a value."], "on_the_method": {"known_error": "None applies, since it gives no value."}}, "run_times": {"this_property": ["The learned potential PET-OMat, first guess at the structure, which DFT may not use (40 atoms): 11 s on 4 vCPUs (AMD EPYC).", "The learned potential PET-OMat, screening and relaxations of candidate slabs, 5 runs: from 85 s (at most 96 atoms, 1 face) to 7.6 min (at most 200 atoms, 10 faces) on 16 vCPUs, summing to 14 min.", "r²SCAN+U relaxation in a fixed cell, 8 runs (spin-polarised, cell with vacuum): from 1.8 min (80 atoms, 3 k-points, 9 steps) to 7.7 min (80 atoms, 28 k-points, 6 steps) on 16 vCPUs (AMD EPYC), summing to 26 min.", "r²SCAN+U relaxation in a fixed cell (120 atoms, 28 k-points, spin-polarised, cell with vacuum, 7 steps): 11 min on 32 vCPUs (AMD EPYC).", "r²SCAN+U single point, 23 runs (spin-polarised): from 32 s (40 atoms, 24 k-points) to 12 min (80 atoms, 60 k-points, cell with vacuum) on 16 vCPUs, summing to 90 min.", "r²SCAN+U single point, 5 runs (120 atoms, spin-polarised, cell with vacuum): from 13 min (60 k-points) to 21 min (50 k-points) on 32 vCPUs (AMD EPYC), summing to 79 min.", "r²SCAN+U single point with band energies, 5 runs (spin-polarised): from 19 s (40 atoms, 12 k-points, bands at 1 k-point) to 10 min (120 atoms, 8 k-points, bands at 22 k-points, cell with vacuum) on 16 vCPUs (AMD EPYC), summing to 30 min.", "HSE06 single point with band energies (40 atoms, 12 k-points, bands at 4 k-points, spin-polarised): 2.2 min on 16 vCPUs (AMD EPYC).", "HSE06 single point, 4 runs (80 atoms, spin-polarised, cell with vacuum): from 4.2 min (3 k-points) to 17 min (12 k-points) on 16 vCPUs (AMD EPYC), summing to 34 min.", "Together these used 100 vCPU-hours.", "These runs were for 7 cuts of its faces together."]}}